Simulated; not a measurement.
{"formula": "EuSnP", "space_group": "P4/nmm", "property": "magnetic ground state among collinear orders", "method": {"name": "r²SCAN+rVV10", "program": "dft", "known_error": "On compounds whose moments are Eu's in our tests, it told rightly whether a magnet has a net moment or is an antiferromagnet in 40 of 65, gave a net moment to 25 of the 51 antiferromagnets, and gave moments to all 6 that have no magnetic order. Its competing phases and elements may have used one too. Put on one zero, their energies agreed within 0.13 meV per atom in nine of ten, but about one magnetic run in fifty ended in another state."}, "notes": ["The moments are spins alone, and a site's is that within a sphere whose radius is about 0.4 of its atom's shortest bond.", "The values with spin–orbit coupling rest on a further run, with no atom moved and the spins started along c. All the others leave it out.", "The polarisation is averaged over about 0.1 eV.", "Eu's filled 4f levels lie too high, and can add states of one spin at the Fermi level, so the polarisation may be far too large.", "r²SCAN puts Eu's filled 4f levels too high, which narrows the gap of a compound of divalent Eu or closes it, and its volume can be 5% too small. It also binds trivalent Eu too weakly, by about 0.6 eV for each Eu atom beyond its usual error, in our test against measurement."], "caution": "Some of these results are doubtful; see the notes after them.", "values": {"magnetic_order": "ferromagnetic", "kind_of_order_is_decided_in_this_method": true, "net_moment_μB_per_formula_unit": 6.71, "magnetisation_T": 1.0, "site_moments_μB": {"Eu": 6.67, "P": -0.09}, "spin_polarisation_at_fermi_level_percent": 71, "with_spin_orbit": {"sizes_of_spin_moments_μB": {"Eu": 6.62}, "net_spin_moment_μB_per_formula_unit": 6.66}, "without_it_on_the_same_k_points": {"sizes_of_spin_moments_μB": {"Eu": 6.67}, "net_spin_moment_μB_per_formula_unit": 6.69}, "list_of_orders": [{"order": "parallel spins", "energy_meV_per_magnetic_atom": 0}, {"order": "spins opposed in none of the Eu–Eu pairs at 4.20 Å, none at 4.25 Å and all at 6.47 Å", "energy_meV_per_magnetic_atom": 3.0}, {"order": "spins opposed in half of the Eu–Eu pairs at 4.20 Å, half at 4.25 Å and half at 6.47 Å", "energy_meV_per_magnetic_atom": 9.5}, {"order": "spins opposed in all of the Eu–Eu pairs at 4.20 Å, none at 4.25 Å and none at 6.47 Å", "energy_meV_per_magnetic_atom": 14.3}]}, "structure": {"origin_choice": 2, "cell": {"a": 4.246, "c": 8.662}, "sites": [["Eu", "2c", 0.25, 0.25, 0.1695], ["Sn", "2c", 0.25, 0.25, 0.5481], ["P", "2c", 0.25, 0.25, 0.8352]], "relaxed_in": "r²SCAN+rVV10", "starting_structure": "a measured one from the Crystallography Open Database"}, "measured": ["The measured magnetic order is antiferromagnetic, by magnetic susceptibility, on a single crystal, at low temperature (Sprague et al., arXiv:2311.02785, 2023).", "A real order can be non-collinear, or repeat over a longer distance than any of the few arrangements that are calculated."], "ground_state": {"method": "r²SCAN+rVV10", "program": "dft", "energy_above_hull_meV_per_atom": 0}, "notes_on_the_results": {"notes": ["By their coarse meshes of k-points, the list's energies can be several meV off.", "This is the lowest state found from six collinear starts. The list's distances and energies, per Eu, are from rougher runs with fewer k-points, on the structure relaxed from parallel spins. With the full k-points, and relaxed only where that promised a gain, the best other state lies 5.8 meV per Eu higher. The list leaves out further states, from +15.6 up.", "Spin–orbit coupling takes the ground state's density of states at the Fermi level from 0.58 to 0.77 per eV per atom. So large a change may come from a sharp peak, and is then unreliable.", "r²SCAN+rVV10 can choose the wrong magnetic order in a metal."]}}